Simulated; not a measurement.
{"formula": "OsSb2", "space_group": "Pnnm", "property": "relaxed structure and ground state", "method": {"name": "r²SCAN+D4", "program": "dft", "in_general": "The crystal is relaxed with density functional theory in a plane-wave PAW code, using r²SCAN+D4, with spin. That is r²SCAN, a meta-GGA functional, with the D4 correction for dispersion forces. DFT starts from a learned potential's guess (PET-MAD or PET-OMat) where that lies near the starting structure, and from the starting structure too where the guess goes far. A few collinear magnetic orders are tried wherever a moment survives, and the relaxation keeps the starting symmetry unless such an order lowers it. All this is at 0 K, for perfectly ordered crystals, without zero-point energy, spin–orbit coupling or a Hubbard U. D4 adds an attraction between pairs of atoms, whose strength goes by their elements, their numbers of neighbours and their estimated charges, and a term for triples. For many elements the pairs' strength can change abruptly with the number of neighbours, which put steps of up to 40 meV per atom in the energies of their measured crystals as we scaled the cells. Such steps turned up with Be, Na, Mg, K, Ca, Cr, Mn, Fe, Co, Ni, Rb, Sr, Tc, Ru, Pd, In, Sn, Cs, Ba, Eu, Re, Os, Tl and Pb, though seldom with some of them. Smaller ones, of up to about 7 meV per atom, also turned up with some of the other elements, most often Mo and W."}, "notes": ["The dispersion term of r²SCAN+D4 can change abruptly with an atom's number of neighbours. As we scaled measured crystals' cells, this put steps of up to 13 meV per atom in the energies of some with Os. We didn't check this crystal or its elements' references for such a step. One could make its cell and energy wrong."], "values": {"volume_Å3_per_atom": 21.47, "density_g_per_cm3": 11.18, "formation_energy_eV_per_atom": -0.077, "band_gap_eV": 0.51, "least_direct_gap_eV": 0.96, "magnetic_order": "none"}, "structure": {"cell": {"a": 5.953, "b": 6.705, "c": 3.228}, "sites": [["Os", "2a", 0, 0, 0], ["Sb", "4g", 0.1815, 0.3588, 0]], "relaxed_in": "r²SCAN+D4", "starting_structure": "a measured one from the Crystallography Open Database", "before_relaxation": {"space_group": "Pnnm", "cell": {"a": 5.938, "b": 6.696, "c": 3.204}, "sites": [["Os", "2a", 0, 0, 0], ["Sb", "4g", 0.1804, 0.3589, 0]]}}, "measured": ["Measured at 298 K: a = 5.938 Å, b = 6.696 Å and c = 3.204 Å (Bugaris et al., Inorganic Chemistry, 2014; COD 4340967). The relaxed volume is 1.1% larger. In the measured cell, the relaxed fractional coordinates put every atom within 0.01 Å of its measured place."], "notes_on_the_results": {"notes": ["Relaxed OsSb₂: space group Pnnm, 6 atoms in the primitive cell, 21.47 Å³ per atom, 11.18 g/cm³", "Neighbours: Os has 6 Sb (2 at 2.64 and 4 at 2.66 Å) and 2 Os at 3.23 Å. Sb has 3 Os (1 at 2.64 and 2 at 2.66 Å) and 3 Sb (1 at 2.87 and 2 at 3.23 Å).", "Formation energy: −0.077 eV per atom, from hcp Os (space group P6_3/mmc) and rhombohedral Sb (space group R-3m).", "Magnetism: no moments survive from a start with parallel spins.", "Band gap (r²SCAN+D4): 0.51 eV, indirect, from the zone-boundary point k = (0.5, 0.5, 0.5) to a point near k = (0, 0, 0.25). The least direct gap is 0.96 eV, at a point near k = (0, 0.23, 0.25). Here k is in the reciprocal axes of the conventional cell."]}, "run_times": {"this_calculation": ["r²SCAN+D4 single point, 3 runs (6 atoms): from 8 s (72 k-points, spin-polarised) to 12 s (384 k-points) on 4 vCPUs (Intel Xeon), summing to 30 s.", "r²SCAN+D4 relaxation (6 atoms, 144 k-points, 8 steps): 15 s on 4 vCPUs (Intel Xeon).", "r²SCAN+D4 single point with band energies, 3 runs (6 atoms, 168 k-points): from 6 s (bands at 10 k-points) to 12 s (bands at 167 k-points) on 4 vCPUs (Intel Xeon), summing to 26 s.", "Together these used 4.7 vCPU-minutes."]}}